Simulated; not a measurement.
{"material": "amorphous Hf₂Si₂O₅N₂", "defect": "N in place of O", "method": "These results are calculated by density functional theory, in the hybrid HSE06 unless a key names another functional. The film is modelled by 6 periodic cells, with no surface, which were chosen from 12 for a low energy, a wide gap and few dangling bonds. First the learned potential PET-MAD-S 1.6 quenched them from the melt at about 70 K/ps, with springs to keep hot anions from pairing. r²SCAN then aged each by keeping whichever of over 100 local disturbances lowered it, and r²SCAN+rVV10 relaxed it to zero stress. Plain r²SCAN then relaxed its atoms once more. Each site is a random O atom of a cell. The film only relaxes about the defect, and isn't melted or annealed with it, so an impurity that was there during growth may be bonded otherwise. Our plane-wave PAW DFT code relaxed each charge at fixed volume and spin, first in r²SCAN (500 eV) from distorted starts and from the neighbouring charges' structures, and then in HSE06 (450 eV) from the best of those, and at some sites also from the bond that two holes make in the cell with nothing added, at Γ. Spin–orbit coupling and zero-point motion are left out. Charged cells have Kumagai and Oba's correction, and vertical levels that of Gake et al., both in our own code, with the film's dielectric constants from perturbation theory in r²SCAN, at Γ in one to three of its cells. A carrier that is trapped away from the defect gets a point charge of its own, even in a neutral cell. Where such a neutral has one pair and no spin, the defect's point charge is shifted by the dipole of the ions' moves. With a distant carrier the correction is rough, and can be off by more than the error stated below.", "known_error": "In our tests, mostly on vacancies, H and main-group guests in oxides and nitrides, a site's thermodynamic level in HSE06 moved by 0.05 eV in VASP at the same structures (root mean square), by 0.2 in a cell four times as large, and by 0.2 with 60% more starts, which moved a mean of six sites by 0.1. Most hardly moved, and a few by 1 eV or more. Those starts moved HSE06's vertical levels by 0.4 eV, and formation energies in both HSE06 and r²SCAN by 0.2, apart from two sites in Si₃N₄. Where we compared them, HSE06's gaps of such cells lay from about 1.5 eV under measured ones (SiO₂ and AlN) to about 1 over (Nb₂O₅), so whether a level near an edge is in a real film's gap isn't settled.", "check_against_measurements": "We found no measured level of an identified defect in an amorphous nitride. In HSE06, eleven vertical levels in amorphous oxides were 0.9 eV from measured absorption, photoemission and detrapping energies (root mean square), which misses our bar of 0.6, though an absorption also has the attraction that these leave out. The error in a change was 1.2 eV, against 2.1 for predicting none. HSE06's thermodynamic levels in two silicate glasses failed against redox potentials in melts: under 80% of pairs were in order, and changes were worse than predicting none. A melt compensates each charge and these cells don't, and the errors follow the defect's charge, by about 1 eV for each unit.", "definitions": "A level is the Fermi level at which two relaxed charges are equal in energy, whatever barrier lies between them. A vertical level keeps the atoms of its first charge, and has no attraction between electron and hole. Each method's edges are its own highest filled and lowest empty levels of the same cell with nothing added. They can be tail states, and they and the film's own traps can lie on the miscoordinated atoms that a fast quench leaves. U is the level at which a charge gains an electron less that at which it loses one. It is given only at sites where every carrier is on or beside the defect, so its mean needn't be the difference of the mean levels. A carrier counts as spread if under about half of it lies in a sphere of 15 atoms' volume. So small a cell can't hold a shallow, hydrogen-like state. A state with no unpaired electron is spin-restricted. Each method has its own state of each charge, which is the lowest that it found before any correction, except that one with a spread carrier has to be 0.7 eV lower to count, and one with a carrier trapped elsewhere 0.5 eV. Charges that weren't tried can be lower, as the film itself can trap further carriers. A bond is any contact within 0.45 Å of the covalent radii's sum that no third atom bridges at over 80°. But two cations, or two anions, that have two N or O neighbours in common count as bonded only if they share a filled orbital near the gap. Formation energies have the Fermi level at the method's own valence edge, and exchange atoms with N₂ molecules and O₂ molecules. They leave out what the glass itself gained, where undoing the defect shows a gain. An atom's spin or share is that in its Voronoi cell. Where a state lists contacts between the film's cations, two that have an N or O neighbour in common appear only if they share a filled orbital near the gap. A real bond can be missing from that list.", "charges_tried": ["+1", "0", "−1"], "site": "2 of 6", "place_angstrom": [11.2, 4.92, 7.79], "bonds_of_the_O_that_was_there_in_r2scan": "Si at 1.60, Si at 1.61 Å", "the_host_cells_atoms_by_number_of_bonds_in_r2scan": {"Hf": {"5": 5, "6": 8, "7": 7}, "N": {"3": 13, "4": 7}, "O": {"2": 19, "3": 27, "4": 4}, "Si": {"4": 20}}, "structure_before_relaxing_made_from_the_r2scan_host": {"lattice_angstrom": [[11.455, 0.449, -0.121], [0.453, 11.034, -0.232], [-0.119, -0.224, 11.105]], "positions_angstrom": {"Hf1": [3.42, 9.98, 8.93], "Hf2": [8.61, 2.33, 2.65], "Hf3": [7.91, 3.06, 6.14], "Hf4": [0.25, 1.92, 4.17], "Hf5": [-0.2, 7.0, 1.95], "Hf6": [10.84, 3.93, 0.81], "Hf7": [9.55, 0.52, 7.88], "Hf8": [0.76, 9.98, 2.59], "Hf9": [3.11, 8.39, 0.63], "Hf10": [9.37, 10.28, 3.95], "Hf11": [5.69, 11.09, 10.83], "Hf12": [2.98, 0.39, 5.94], "Hf13": [1.41, 6.32, 4.52], "Hf14": [5.5, 1.24, 3.21], "Hf15": [6.29, 0.53, 7.94], "Hf16": [3.27, 5.1, 10.76], "Hf17": [2.29, 0.94, 0.86], "Hf18": [9.76, 4.88, 4.41], "Hf19": [0.36, 7.86, 10.0], "Hf20": [6.05, 4.34, 3.21], "N21": [8.46, 10.96, 8.68], "N22": [3.08, 7.4, 5.21], "N23": [2.16, 9.98, 4.39], "N24": [2.19, 0.65, 9.81], "N25": [6.29, 5.25, 1.44], "N26": [8.78, 5.88, 8.66], "N27": [7.44, 10.06, -0.13], "N28": [10.71, 1.06, 9.57], "N29": [4.09, 0.1, 4.29], "N30": [2.78, 10.25, 1.85], "N31": [2.93, 9.82, 6.92], "N32": [2.13, 4.4, 4.07], "N33": [8.01, 3.86, 4.06], "N34": [10.63, 3.36, 5.56], "N35": [4.58, 7.02, 0.16], "N36": [9.26, 3.08, 7.87], "N37": [-0.98, 0.41, 3.71], "N38": [7.49, 3.8, 10.07], "N39": [7.73, 6.61, -0.03], "N40": [6.3, 3.1, 7.65], "O41": [0.54, 2.04, 8.01], "O42": [0.82, 2.33, 11.0], "O43": [6.53, 8.11, 1.75], "O44": [3.91, 3.89, 6.26], "O45": [6.66, 2.59, 2.12], "O46": [4.42, 1.39, 6.95], "O47": [11.1, 9.52, 8.19], "O48": [9.49, 1.88, 0.83], "O49": [5.96, 2.63, 5.14], "O50": [1.79, 2.24, 2.57], "O51": [4.78, 4.09, 9.86], "O52": [4.21, 9.72, 10.9], "O53": [8.69, 5.34, 6.08], "O54": [2.98, 4.32, 1.33], "O55": [10.85, 6.48, 3.82], "O56": [11.58, 5.56, 1.39], "O57": [7.63, 0.85, 3.7], "O58": [8.05, 1.13, 6.52], "O59": [10.55, 3.53, 2.95], "O60": [0.82, 8.05, 5.99], "O61": [8.17, 8.98, 4.8], "O62": [8.71, 8.35, 9.28], "O63": [10.08, 4.25, 10.18], "O64": [1.64, 4.99, 6.46], "O65": [6.53, 10.06, 6.5], "O66": [4.14, 8.42, 3.0], "O67": [2.09, 8.86, 9.95], "O68": [10.26, 7.17, 10.86], "O69": [8.84, 4.33, 1.4], "O70": [5.84, 1.65, 9.82], "O71": [10.96, 9.1, 3.27], "O72": [1.96, 2.2, 5.59], "O73": [1.64, 7.04, 2.75], "O74": [5.02, 5.92, 3.86], "O75": [0.81, 6.73, 8.41], "O76": [0.7, 11.24, 0.86], "O77": [10.0, 7.54, 6.67], "O78": [10.16, 10.33, -0.39], "O79": [4.31, 3.11, 3.25], "O80": [2.22, 4.58, 9.08], "O81": [7.4, 7.52, 6.89], "O82": [6.23, 10.66, 1.88], "O83": [4.2, 1.37, 1.28], "O84": [5.68, 8.14, 5.05], "O85": [5.38, 10.52, 8.83], "O86": [10.32, 10.22, 5.98], "O87": [8.74, 9.53, 2.18], "O88": [1.95, 6.81, -0.15], "O89": [0.68, 8.61, 1.0], "Si90": [4.51, 7.39, 4.28], "Si91": [2.3, 8.82, 5.71], "Si92": [6.16, 6.86, 0.78], "Si93": [6.97, 8.68, 5.82], "Si94": [10.39, 0.79, 0.0], "Si95": [8.6, 9.83, 9.92], "Si96": [8.82, 6.91, 10.03], "Si97": [7.32, 9.5, 1.47], "Si98": [8.88, 4.2, 9.13], "Si99": [0.72, 1.46, 9.56], "Si100": [10.81, 3.46, 7.26], "Si101": [5.08, 2.83, 6.51], "Si102": [8.71, 6.62, 7.13], "Si103": [3.57, 9.97, 3.29], "Si104": [2.44, 3.81, 5.62], "Si105": [7.65, 4.93, 0.45], "Si106": [1.17, 5.21, 8.08], "Si107": [10.91, 8.87, 6.72], "Si108": [6.04, 3.24, 9.4], "Si109": [2.82, 3.57, 2.73], "N110": [11.2, 4.92, 7.79]}}, "gap_in_hse06_ev": 4.17, "gap_in_r2scan_ev": 3.25, "levels": [{"charges": "+1/0", "above_valence_edge_in_hse06_ev": 0.86, "below_conduction_edge_in_hse06_ev": 3.31, "above_valence_edge_in_r2scan_ev": -0.13, "notes_on_hse06": ["Here a carrier lies mainly on the film's atoms beyond the defect's first neighbours at charge +1 and 0, in a trap that the film has anyway or that the defect made."]}, {"charges": "0/−1", "above_valence_edge_in_hse06_ev": 0.61, "below_conduction_edge_in_hse06_ev": 3.57, "above_valence_edge_in_r2scan_ev": 0.14, "notes_on_hse06": ["Here a carrier lies mainly on the film's atoms beyond the defect's first neighbours at charge 0, in a trap that the film has anyway or that the defect made."]}, {"charges": "+1/−1", "above_valence_edge_in_hse06_ev": 0.73, "below_conduction_edge_in_hse06_ev": 3.44, "above_valence_edge_in_r2scan_ev": 0.0, "notes_on_hse06": ["Here a carrier lies mainly on the film's atoms beyond the defect's first neighbours at charge +1, in a trap that the film has anyway or that the defect made."]}], "gained_by_the_glass_itself_in_r2scan_ev": 0.01, "states_in_hse06": [{"charge": "+1", "unpaired_electrons": 0, "carriers": "some trapped elsewhere in the film", "lowest_of_the_charges_tried_at_fermi_levels": "below 0.73 eV", "formation_energy_in_hse06_ev": 2.71, "formation_energy_in_r2scan_ev": 3.55, "correction_included_in_hse06_ev": 0.24, "bonds_of_the_added_N": "Si at 1.72, Si at 1.76, Si at 1.77 Å", "new_bonds_between_anions": ["N35–O88 at 1.47 Å"], "trapped_pairs": [{"what": "two holes, in a new bond", "mainly_on": [{"atom": "N35", "from_the_added_atom_angstrom": 6.2, "bonds": "O at 1.47, Si at 1.78, Hf at 2.12, Hf at 2.19 Å"}, {"atom": "O88", "from_the_added_atom_angstrom": 5.2, "bonds": "N at 1.47, Hf at 2.09, Hf at 2.19 Å"}]}], "other_minima": [{"uncorrected_energy_over_this_in_hse06_ev": 0.54, "unpaired_electrons": 2}, {"uncorrected_energy_over_this_in_hse06_ev": 1.35, "unpaired_electrons": 0, "carriers": "on or beside the defect"}], "unpaired_electrons_tried_in_either_method": [0, 2], "starts": {"HSE06": 4, "r²SCAN": 20}, "largest_force_ev_per_angstrom": 0.039, "relaxed_positions_of_atoms_that_moved_over_0.15_angstrom": {"Hf1": [3.2, 10.07, 8.83], "Hf3": [7.84, 3.26, 6.21], "Hf4": [0.15, 1.95, 4.51], "Hf7": [9.62, 0.59, 7.68], "Hf8": [0.72, 10.15, 2.64], "Hf9": [3.01, 8.53, 0.45], "Hf10": [9.27, 10.29, 3.83], "Hf11": [5.67, 10.96, 10.63], "Hf12": [3.1, 0.43, 5.84], "Hf14": [5.44, 1.16, 2.92], "Hf16": [3.66, 4.82, 11.08], "Hf19": [0.04, 7.86, 9.83], "N21": [8.48, 10.87, 8.47], "N24": [2.07, 0.77, 9.84], "N27": [7.42, 9.85, -0.38], "N28": [10.73, 1.24, 9.46], "N29": [4.12, 0.09, 4.13], "N32": [2.19, 4.39, 4.37], "N34": [10.85, 3.95, 5.6], "N35": [4.51, 7.03, 0.54], "N40": [6.31, 3.04, 7.81], "O41": [-0.4, 1.2, 6.62], "O42": [0.77, 2.34, 11.23], "O44": [3.73, 3.93, 6.77], "O46": [4.6, 1.47, 6.67], "O47": [11.15, 9.53, 8.01], "O49": [5.9, 3.44, 5.38], "O50": [1.79, 2.16, 2.83], "O51": [4.93, 3.76, 10.11], "O52": [4.12, 9.63, 10.67], "O53": [8.54, 5.44, 6.04], "O54": [2.98, 4.24, 1.62], "O57": [7.51, 0.8, 3.61], "O58": [7.99, 1.28, 6.46], "O61": [8.1, 8.9, 4.64], "O62": [9.09, 8.32, 9.25], "O64": [1.5, 4.9, 6.9], "O65": [6.51, 10.1, 6.34], "O67": [1.94, 8.68, 9.7], "O68": [10.15, 7.15, 11.03], "O69": [8.84, 4.48, 1.5], "O70": [6.13, 1.47, 9.9], "O71": [10.95, 9.2, 3.02], "O72": [1.99, 2.19, 5.78], "O75": [0.44, 6.14, 8.94], "O78": [10.17, 10.43, -0.52], "O79": [4.34, 2.97, 3.39], "O80": [2.33, 4.56, 9.67], "O81": [7.53, 7.71, 6.97], "O82": [6.23, 10.59, 1.6], "O83": [4.22, 1.32, 1.12], "O84": [5.71, 7.93, 5.18], "O85": [5.19, 10.66, 8.64], "O86": [10.17, 10.15, 5.83], "O87": [8.76, 9.64, 2.0], "O88": [3.91, 6.98, -0.79], "O89": [0.94, 8.18, 0.67], "Si94": [10.41, 0.9, -0.11], "Si95": [8.64, 9.83, 9.75], "Si97": [7.37, 9.47, 1.28], "Si99": [0.69, 1.78, 9.65], "Si100": [10.84, 3.18, 7.12], "Si101": [5.05, 3.05, 6.7], "Si104": [2.33, 3.82, 5.97], "Si106": [1.19, 4.72, 8.57], "Si107": [10.85, 8.87, 6.56], "Si108": [6.23, 3.05, 9.52], "Si109": [2.8, 3.49, 3.03], "N110": [12.02, 3.53, 8.34]}}, {"charge": "0", "unpaired_electrons": 1, "carriers": "some trapped elsewhere in the film", "formation_energy_in_hse06_ev": 3.57, "formation_energy_in_r2scan_ev": 3.42, "correction_included_in_hse06_ev": 0.01, "bonds_of_the_added_N": "Si at 1.72, Si at 1.74, Si at 1.75 Å", "atoms_with_most_spin": [{"atom": "N28", "spin": 0.68, "from_the_added_atom_angstrom": 2.9, "bonds": "Si at 1.77, Si at 1.78, Hf at 2.32 Å"}, {"atom": "N24", "spin": 0.22, "from_the_added_atom_angstrom": 3.0, "bonds": "Si at 1.70, Hf at 2.02, Hf at 2.26 Å"}], "other_minima": [{"uncorrected_energy_over_this_in_hse06_ev": 2.11, "unpaired_electrons": 1}], "unpaired_electrons_tried_in_either_method": [1], "starts": {"HSE06": 3, "r²SCAN": 19}, "largest_force_ev_per_angstrom": 0.03, "relaxed_positions_of_atoms_that_moved_over_0.15_angstrom": {"Hf3": [7.83, 3.19, 6.15], "Hf4": [0.16, 1.92, 4.4], "Hf7": [9.55, 0.61, 7.63], "Hf16": [3.49, 5.1, 10.94], "Hf19": [0.48, 7.5, 9.96], "N24": [2.0, 0.73, 9.73], "N28": [10.78, 1.27, 9.49], "N34": [10.79, 3.85, 5.54], "O41": [-0.35, 1.12, 6.65], "O42": [0.89, 2.42, 11.18], "O47": [11.27, 9.19, 8.24], "O51": [4.97, 4.08, 10.05], "O52": [4.02, 9.95, 10.89], "O53": [8.53, 5.34, 6.06], "O64": [1.57, 4.82, 6.67], "O67": [2.19, 8.66, 9.8], "O75": [0.47, 5.97, 8.71], "O77": [10.03, 7.41, 6.6], "O78": [10.12, 10.5, -0.45], "O80": [2.61, 4.56, 9.23], "O86": [10.24, 10.08, 6.05], "O88": [2.07, 6.73, -0.07], "Si99": [0.76, 1.88, 9.63], "Si100": [10.86, 3.12, 7.07], "Si106": [1.32, 4.66, 8.33], "N110": [12.06, 3.51, 8.24]}}, {"charge": "−1", "unpaired_electrons": 0, "lowest_of_the_charges_tried_at_fermi_levels": "above 0.73 eV", "formation_energy_in_hse06_ev": 4.18, "formation_energy_in_r2scan_ev": 3.56, "correction_included_in_hse06_ev": 0.12, "bonds_of_the_added_N": "Si at 1.72, Si at 1.74, Si at 1.77 Å", "unpaired_electrons_tried_in_either_method": [0], "starts": {"HSE06": 1, "r²SCAN": 8}, "largest_force_ev_per_angstrom": 0.024, "relaxed_positions_of_atoms_that_moved_over_0.15_angstrom": {"Hf3": [7.82, 3.2, 6.15], "Hf4": [0.15, 1.91, 4.42], "Hf7": [9.57, 0.68, 7.72], "Hf16": [3.49, 5.08, 10.96], "Hf19": [0.5, 7.47, 9.96], "N28": [10.76, 1.23, 9.45], "N34": [10.83, 3.89, 5.54], "O41": [-0.38, 1.15, 6.59], "O42": [0.86, 2.37, 11.17], "O47": [11.29, 9.12, 8.27], "O49": [5.93, 2.76, 5.2], "O51": [4.98, 4.07, 10.09], "O52": [4.08, 9.86, 10.88], "O53": [8.53, 5.37, 6.04], "O64": [1.56, 4.81, 6.69], "O67": [2.2, 8.65, 9.8], "O75": [0.47, 5.91, 8.74], "O78": [10.11, 10.5, -0.43], "O80": [2.63, 4.54, 9.23], "O86": [10.26, 10.12, 6.1], "O88": [2.08, 6.71, -0.06], "Si94": [10.42, 0.9, -0.11], "Si99": [0.74, 1.76, 9.61], "Si100": [10.87, 3.14, 7.06], "Si106": [1.32, 4.6, 8.36], "N110": [12.08, 3.45, 8.24]}}]}